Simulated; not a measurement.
{"material": "amorphous La₀.₆Zr₀.₄O₁.₇ on Si", "family": "amorphous insulators on silicon, germanium and other cubic channels", "design": {"channel": "Si", "host": "La", "guest": "Zr", "share": 0.4, "nitrogen": 0}, "what": "band alignment of amorphous La₀.₆Zr₀.₄O₁.₇ and Si(001), as the mean of 10 stacks", "method": "A stack is periodic, with two abrupt interfaces on Si(001), and has no native oxide, interlayer, hydrogen or fixed charge. The insulator has just enough extra anions to take the electrons of the faces' cut bonds. The insulator was melted and quenched between the faces by the learned potential PET-MAD, with every mass set to 25 u, under restraints that keep the channel whole, its back bonds free of anions, the anions apart and the film unpolarised. Then r²SCAN relaxed it for up to about eight steps at one k-point, with the channel's inner planes held, and lined up the two sides by the potentials at their atoms. The insulator's edges are medians over 6 cells of the glass alone, which PET-MAD quenched and r²SCAN relaxed. They are from PBE0 with 1/ε∞ of exact exchange, in one snapshot of PET-MAD's zero-point and 300 K vibrations. The channel's edges are HSE06's at r²SCAN's lattice, with the valence edge raised as spin–orbit coupling raises r²SCAN's. The code is our DFT code, but for the channel's lattice and spin–orbit shift and the glass's ε∞, which are VASP's. The optical permittivity is from r²SCAN in VASP.", "check_against_measurements": {"summary": "This method failed its check, against internal photoemission from one group on 12 channels and photoemission from seven groups on silicon. Between channels, a change in the insulator's conduction edge over the channel's valence edge was 0.68 eV off (root mean square), where 0.5 was allowed and predicting no change gives 0.70. A change of insulator was 0.69 eV off for electrons, against 0.64, and 0.87 for holes, against 0.92. Without silica, both were about twice as far off as predicting no change. Against internal photoemission, the conduction edges of insulators other than silica lay 0.5 eV too low on silicon, on average, and 0.5 eV too high on germanium. Barriers for holes were 0.7 eV too high on average, and Al₂O₃'s and HfO₂'s on silicon 0.9 to 2.3 eV too high. Nine of the alloy channels weren't compared, SiGe among them. The channel's gap, which the barrier for electrons subtracts, is unchecked, as are the density, the permittivity and the bonds.", "properties": {}}, "caveats": ["The potential feels no long-range field, and it sets where the ions near the interface end up, and so the interface's dipole. Melting eight pairs again in r²SCAN moved their mean barriers by up to 0.7 eV, and the standard errors leave that out.", "A stack has a gap if r²SCAN gives it over 0.3 eV at its one k-point. The others are averaged in, and the mean is unsound if they are the majority.", "By our own rule, a cell is partly crystallised if its cations' strongest Bragg peak is over half a perfect crystal's. Glassy ones have 0.15 to 0.4 of it, and some lie between.", "The hybrid's gaps of these glasses can miss those of real films by about 2 eV either way. Silica's is 9.9 eV against a measured 8.9 (Afanas'ev and Stesmans, 2000)."], "against_photoemission": "This very pair wasn't compared. In the check's AlLaO₃ on Si, the insulator's conduction edge over the channel's valence edge is within 0.1 eV of one group's measured value, and the barrier for holes is 0.36 eV above what follows from that group's gap of the insulator. In the check's LaLuO₃ on Si, the insulator's conduction edge over the channel's valence edge is 0.12 eV below one group's measured value, and the barrier for holes is 0.21 eV above what follows from that group's gap of the insulator. In the check's LaScO₃ on Si, the insulator's conduction edge over the channel's valence edge is 0.18 eV below one group's measured value, and the barrier for holes is within 0.1 eV of what follows from that group's gap of the insulator. This design may miss by another amount.", "percent_of_stacks_with_a_gap": 100.0, "channel_gap_ev": 1.117, "values": {"electron_barrier_ev": 1.835, "hole_barrier_ev": 2.598, "insulator_gap_ev": 5.55, "density_g_cm3": 5.717, "optical_permittivity": 4.247}, "standard_errors_of_sampling": {"electron_barrier_ev": 0.117, "hole_barrier_ev": 0.115, "insulator_gap_ev": 0.046, "density_g_cm3": 0.025, "optical_permittivity": 0.032}, "standard_deviation_between_stacks_ev": 0.356, "with_the_glass_edges_from": {"r2scan": {"electron_barrier_ev": 1.286, "hole_barrier_ev": 1.731}, "hse06": {"electron_barrier_ev": 1.63, "hole_barrier_ev": 2.408}, "dielectric_dependent_pbe0_at_rest": {"electron_barrier_ev": 1.939, "hole_barrier_ev": 2.716}}, "partly_crystallised_but_counted_with_the_rest": {"stacks": "0 of 10", "cells_of_the_glass": "0 of 6"}, "definitions": "The barrier for holes is the channel's valence edge less the insulator's, and that for electrons is the insulator's conduction edge less the channel's. By our own rule, the glass's valence edge passes over one filled level for every 20 anions, which in oxides usually puts it 0.2 to 0.7 eV under the highest, and with nitrogen can put it further. Its conduction edge passes over up to as many empty levels that are spread over fewer than ten atoms.", "run_times": ["r²SCAN and HSE06 on the channel's crystal in our DFT code (8 atoms): 26 s on 16 vCPUs (Intel Xeon).", "melt, quench and vibrations of the glass with PET-MAD, 6 runs (100 atoms): 2,197 to 2,716 s each on 4 vCPUs (AMD EPYC).", "r²SCAN relaxation of the glass in our DFT code, 6 runs (100 atoms): 167 to 1,066 s each on 16 vCPUs (AMD EPYC, Intel Xeon).", "levels of the glass in our DFT code, once with HSE06 and twice with dielectric-dependent PBE0, 6 runs (100 atoms): 274 to 711 s each on 16 vCPUs (AMD EPYC, Intel Xeon).", "melt and quench of the insulator on the channel with PET-MAD, 10 runs (212 atoms): 546 to 983 s each on 16 vCPUs (AMD EPYC, Intel Xeon).", "r²SCAN relaxation of the stack in our DFT code, 10 runs (212 atoms): 111 to 246 s each on 16 vCPUs (AMD EPYC, Intel Xeon)."]}